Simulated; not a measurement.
{"formula": "GeS2", "space_group": "P2_1/c", "property": "point defect", "of": {"defect": "Ge on S's site", "site": ["S", "4e", 0.3332, 0.0257, 0.8006]}, "method": {"name": "HSE06 supercell at one k-point, with the atoms held where r²SCAN+rVV10 left them after a search in PBEsol, and corrected for its size", "program": "VASP 6.6.1, with our DFT code for the band gap and the permittivities, and pydefect 0.10.1 for the correction", "known_error": "This sort of defect wasn't checked systematically, but donors' levels deeper than 0.1 eV were 0.3 eV from measured ones on average, and anion vacancies' 0.5 eV; it binds localised holes less deeply than our study in r²SCAN, by up to 2 eV in the widest gaps."}, "notes": ["VASP then ran HSE06 on six of the defect's structures and on the perfect cell, with the atoms held. Those are the states that were stable in r²SCAN or might become so, and the hybrid hasn't tested any other charge. The valence-band top is the perfect cell's highest level, moved by r²SCAN's step from its k-point to the true top, and the gap of 3.5 eV is HSE06's by our DFT code.", "Only the nearest neighbours are listed, so longer bonds may be left out.", "The remaining notes are on the crystal's structure and ground state.", "A real form can lie above another if it is made at high pressure or temperature. DFT can also misrank two forms, as r²SCAN puts rutile above anatase, and hcp Co above bcc.", "The gap in r²SCAN+rVV10 is typically 20 to 30% too narrow, by our tests."], "caution": "Some of these results are doubtful; see the notes after them.", "structure": {"cell": {"a": 6.719, "b": 16.122, "c": 11.445, "beta": 90.79}, "sites": [["Ge", "4e", 0.1576, 0.1527, 0.279], ["Ge", "4e", 0.1734, 0.6925, 0.7761], ["Ge", "4e", 0.329, 0.1516, 0.7208], ["Ge", "4e", 0.3399, 0.5026, 0.7045], ["S", "4e", 0.0731, 0.1691, 0.5998], ["S", "4e", 0.1686, 0.6772, 0.2133], ["S", "4e", 0.1763, 0.6091, 0.622], ["S", "4e", 0.2213, 0.0364, 0.3779], ["S", "4e", 0.2727, 0.1129, 0.1053], ["S", "4e", 0.3293, 0.2442, 0.8633], ["S", "4e", 0.3332, 0.0257, 0.8006], ["S", "4e", 0.4202, 0.6677, 0.9019]], "relaxed_in": "r²SCAN+rVV10", "starting_structure": "a measured one from the Crystallography Open Database"}, "values": {"host_band_gap_eV": 3.47, "stable_charges": [2, 0, -1, -2], "transition_levels": [{"charges": "+2/0", "above_valence_band_eV": 1.02, "below_conduction_band_eV": 2.45}, {"charges": "0/-1", "above_valence_band_eV": 2.33, "below_conduction_band_eV": 1.14}, {"charges": "-1/-2", "above_valence_band_eV": 2.44, "below_conduction_band_eV": 1.03}]}, "ground_state": {"method": "r²SCAN+rVV10", "program": "our DFT code", "energy_above_hull_meV_per_atom": 8, "magnetic_order": "none"}, "notes_on_the_results": {"notes": ["Charges from +2 to −2 were calculated, in a supercell of 96 atoms whose images lie 13.2 Å apart. There, at one mean-value k-point, away from Γ, VASP relaxed 17 defect structures with PBEsol, and then, with r²SCAN+rVV10, the best at each charge that the defect held. A relaxation stops, often at its first step in the second functional, once it is predicted to gain under 4 meV more in the first or 8 meV in the second, and that gain is counted. One that runs out of steps may have up to 50 meV left. The size correction (after Kumagai and Oba) uses a static permittivity of 4.2 to 8.0 by axis. Of three sites it is on the one that is lowest at a charge of −2, by 0.28 and 0.63 eV in PBEsol. Its other charges were started only there, and on another site its levels may differ. Of the eight sites that S has, only three were calculated.", "As the Fermi level rises through the gap, the defect's charge goes from +2 to 0, then −1, then −2. (+2/0) lies 1.02 eV above the valence-band top and 2.45 eV below the conduction-band bottom. It takes more than one electron at once (negative U), and there the charge +1 lies 0.23 eV higher. (0/−1) lies 2.33 eV above the valence-band top and 1.14 eV below the conduction-band bottom. (−1/−2) lies 2.44 eV above the valence-band top and 1.03 eV below the conduction-band bottom.", "Counting from the valence-band top, the study from r²SCAN+rVV10's energies, in the same gap, has (+2/0) at 0.94 eV; (0/−1) unsettled at 2.12 eV; (−1/−2) at 2.48 eV. That study's energy at a charge of −1 isn't plain r²SCAN's, whose self-interaction tends to spread a carrier. The trapped hole's energy is taken from its orbital, as calculated in the same structure without that carrier.", "At a charge of −2, it has 1 S at 2.34 Å and 2 Ge at 2.52 Å, where S had 2 Ge at 2.23 Å, and lies 0.6 Å off the site, and one S atom has moved 1.3 Å towards the defect's site. At a charge of −1, with one unpaired electron and 54% of the atoms' spin on one Ge and one S, it has 1 S at 2.42 Å and 2 Ge at 2.54 Å, where S had 2 Ge at 2.23 Å, and lies 0.8 Å off the site, and one S atom has moved 1.0 Å towards the defect's site. At a charge of 0, it has 2 Ge at 2.57 to 2.59 Å and 1 S at 2.64 Å, where S had 2 Ge at 2.23 Å, and lies 1.0 Å off the site, and 2 S atoms have moved 0.6 to 0.7 Å towards the defect's site. At a charge of +2, it has 3 S at 2.42 to 2.50 Å, where S had 2 Ge at 2.23 Å, and lies 1.9 Å off the site.", "With self-interaction taken out, the study in r²SCAN traps a hole 2.48 eV from the valence-band top, at a charge of −1. Methods can differ by half an eV or more on such a carrier, even on one structure.", "The charge −1 is stable by only 0.05 eV, which is within this method's error, so it may not be stable at all. HSE06 often makes so wide a gap too narrow, by a few tenths of an eV or, in the widest, by over 2 eV, so levels may lie further from one edge or both than is given, and one just inside the true gap may be missed.", "The remaining notes are on the crystal's structure and ground state.", "The crystal lies 8 meV per atom above another structure of this formula, a measured one (COD 1528803) in space group I-42d, whose strongest bonds, judged by their lengths, form a three-dimensional network."]}, "run_times": {"this_property": ["Our DFT code, r²SCAN single point, 2 runs (48 atoms): 10 s (8 k-points) and 20 s (36 k-points) on 16 vCPUs (AMD EPYC).", "Our DFT code, r²SCAN single point with band energies, 3 runs (48 atoms): from 15 s (8 k-points, bands at 15 k-points) to 27 s (8 k-points, bands at 37 k-points) on 16 vCPUs (AMD EPYC), summing to 63 s.", "Our DFT code, HSE06 single point with band energies (48 atoms, 4 k-points, bands at 2 k-points): 3.3 min on 32 vCPUs (AMD EPYC).", "Our DFT code, r²SCAN DFPT Γ-point phonons, permittivity and Born charges with their ground state (48 atoms, 16 k-points, 16-point k-mesh for the density and further k-points of its own for the field's response): 8.4 min on 16 vCPUs (AMD EPYC).", "pydefect, finite-size charge corrections, 25 runs: 2 to 5 s each on 4 vCPUs (Intel Xeon), summing to 57 s.", "Its runs, timed or not, include those on the perfect crystal, and the semilocal search for the defect's structures."]}}